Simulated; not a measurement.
{"material": "amorphous Sb₃₄As₁₃Se₅₃", "nominal_atomic_percent": {"As": 13.0, "Sb": 34.0, "Se": 53.0}, "how_its_cells_were_made": "A learned potential (a NEP) cooled 6 melts of about 100 atoms (starting temperature 1200 K) at 0.7 K/ps, under 0.3 GPa, and another, PET-MAD, annealed them. VASP, in r²SCAN+rVV10 without spin, then relaxed each glass's atoms and volume at 0 K. The melts were cooled under a load, which was chosen to bring six trial glasses near their measured densities. So fast a quench leaves more disorder than a real glass has, and the composition may really crystallise or unmix.", "cell": "Number 6 of 6. One cell's values scatter about the glass's.", "atoms_in_the_cell": {"As": 13, "Sb": 35, "Se": 54}, "structure": {"method": "A learned potential's quench, last relaxed in r²SCAN+rVV10 by our DFT code.", "cubic_cell_side_angstrom": 14.512, "positions_angstrom": {"As": [[12.02, 13.22, 0.05], [3.84, 14.31, 9.31], [10.82, 7.92, 9.29], [12.47, 2.37, 1.4], [13.15, 10.98, 0.41], [14.21, 11.64, 2.56], [3.52, 14.15, 12.92], [14.12, 13.95, 13.37], [10.33, 1.38, 0.53], [2.01, 0.08, 10.97], [1.24, 1.59, 5.96], [9.09, 13.67, 11.93], [5.51, 1.07, 12.63]], "Sb": [[7.35, 4.37, 9.87], [6.71, 10.29, 5.77], [2.51, 1.27, 0.25], [0.59, 10.42, 5.5], [12.93, 11.33, 10.04], [4.42, 3.56, 12.81], [2.78, 9.36, 13.34], [5.85, 11.76, 9.3], [11.8, 13.85, 8.86], [10.9, 4.48, 5.49], [10.58, 10.86, 5.05], [12.91, 13.83, 3.63], [2.23, 6.25, 10.89], [6.8, 5.67, 0.96], [6.73, 6.68, 4.6], [13.66, 5.51, 3.07], [6.77, 9.56, 1.77], [2.56, 13.96, 6.93], [6.63, 0.7, 7.62], [9.81, 9.38, 14.26], [4.42, 4.58, 7.2], [8.3, 13.6, 3.09], [1.8, 6.62, 5.92], [2.33, 9.71, 9.15], [2.67, 11.02, 2.16], [6.34, 1.18, 0.68], [5.93, 2.25, 4.22], [12.69, 6.06, 8.51], [0.8, 4.43, 14.19], [9.56, 8.07, 6.9], [13.93, 2.68, 9.5], [8.74, 10.02, 10.99], [11.56, 6.21, 13.72], [4.33, 7.48, 7.03], [10.31, 3.34, 11.69]], "Se": [[11.7, 8.62, 12.63], [11.0, 12.28, 12.61], [11.56, 6.99, 5.53], [4.63, 10.7, 0.21], [1.86, 4.75, 7.79], [14.02, 6.67, 14.43], [4.72, 2.01, 8.94], [7.36, 12.0, 12.15], [7.57, 13.36, 0.62], [11.12, 4.03, 8.05], [12.43, 0.91, 10.84], [9.39, 5.67, 10.89], [11.49, 4.49, 1.94], [0.92, 14.41, 4.25], [4.63, 11.35, 7.01], [4.74, 4.04, 0.88], [4.17, 0.29, 1.95], [5.18, 7.49, 1.99], [13.43, 3.89, 5.11], [0.13, 0.39, 7.75], [10.21, 11.88, 2.63], [11.81, 9.9, 8.16], [3.98, 3.92, 4.71], [5.87, 11.32, 3.49], [8.43, 8.47, 3.75], [7.81, 8.44, 12.85], [8.95, 3.14, 14.05], [1.41, 9.06, 1.04], [12.33, 12.63, 5.86], [0.76, 8.43, 10.8], [9.39, 13.09, 9.62], [3.86, 11.09, 10.85], [0.29, 11.61, 13.28], [9.59, 1.41, 2.81], [2.74, 9.47, 4.34], [8.47, 2.07, 10.24], [10.2, 7.25, 1.18], [7.58, 2.66, 6.23], [0.24, 8.36, 7.07], [1.0, 3.91, 2.2], [3.39, 6.84, 13.19], [8.08, 5.98, 6.81], [1.59, 2.44, 11.02], [5.19, 14.51, 5.54], [7.06, 9.39, 9.15], [8.54, 12.09, 6.25], [7.73, 4.68, 3.23], [0.68, 11.72, 8.83], [6.52, 4.89, 12.26], [0.51, 14.35, 1.06], [13.28, 5.0, 10.86], [13.29, 2.81, 13.69], [13.3, 9.7, 3.68], [4.36, 7.17, 9.66]]}}, "density": {"method": "The volume that VASP's r²SCAN+rVV10 gave after the learned potential's quench.", "known_error": "It was about 4% under the measured density in 32 chalcogenide glasses and films.", "g_per_cm3": 5.16}, "thermal_conductivity": {"method": "Calculated by the harmonic theory of Allen and Feldman, in r²SCAN+rVV10 without spin, by our plane-wave PAW DFT code. That relaxed the cell's atoms again at its volume, to 0.003 eV/Å, and found its force constants by perturbation theory, at 300 eV and Γ. They were interpolated to 4×4×4 wavevectors, with the long-ranged forces of the Born charges. A mode's diffusivity sums its couplings to the others by the heat flux, and we gave that sum's delta function a Gaussian's standard deviation of 0.33 meV, which is four spacings of the lower half of the modes. The modes have Bose–Einstein statistics, and the structure is frozen at every temperature. Anharmonicity, the long free paths of sound waves, any electrons' heat and a film's interfaces are left out.", "known_error": "It usually reads low, and it failed its check on changes. For about 35 chalcogenide glasses and films at room temperature, it gave a median of about 0.75 of the measured value, and 0.6 to 1.15 for eight in ten. Most bulk selenides read about 0.7, as did Ge₂Sb₂Te₅, the best-measured film, while one laboratory's films and two Te-rich glasses mostly read high. It followed the changes among bulk Ge–Ga–Se glasses, but among like tellurides it did worse than assuming none. Other temperatures are unchecked, and many such glasses soften or crystallise below 600 K.", "at_300_k_w_per_m_k": 0.156, "along_x_y_and_z_at_300_k_w_per_m_k": [0.154, 0.142, 0.171], "by_temperature_w_per_m_k": {"100 K": 0.139, "150 K": 0.149, "200 K": 0.153, "250 K": 0.155, "300 K": 0.156, "400 K": 0.157, "500 K": 0.157, "600 K": 0.158}}, "dielectric_response": {"method": "Perturbation theory in r²SCAN+rVV10 by our DFT code, on one shifted k-point, with the ions' part from the harmonic modes at Γ. One soft mode can dominate that part in a cell.", "known_error": "These weren't checked against measurements, and defect levels in a quenched cell's gap can inflate them. In 99 chalcogenide cells the electronic constant was a median 6% above that of a method in VASP, and the static one 9%.", "electronic_dielectric_constant": 10.7, "static_dielectric_constant": 20.1, "mean_born_charges_e": {"As": 0.6, "Sb": 2.79, "Se": -1.95}}, "run_times": ["r²SCAN+rVV10 relaxation, perturbation theory with a field and Allen–Feldman sums in our DFT code (102 atoms): 1,149 s on 16 vCPUs (AMD EPYC)."]}